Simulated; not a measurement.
{"formula": "Sr4Rh2ZrO9", "space_group": "P321", "property": "band gap under pressure", "method": {"name": "r²SCAN, from cells of slightly less and more volume with the shape and atoms relaxed, at 0 K", "program": "dft", "known_error": "In our tests of r²SCAN on nine mostly stiff crystals without moments, the gap's dE/d ln V was on average 1.0 eV from the measured one and its dE/dP 7 meV per GPa, though a soft crystal's error per GPa can be many times that."}, "notes": ["The remaining notes are on the crystal's structure and ground state.", "In our tests on compounds of Rh, Ir, Pd, Pt or Au with oxygen or a halogen, the gap in r²SCAN was typically 30 to 50% narrower than HSE06's, which may itself be too wide."], "caution": "Some of these results are doubtful; see the notes after them.", "structure": {"cell": {"a": 9.701, "c": 8.145}, "sites": [["Sr", "3e", 0.3693, 0, 0], ["Sr", "3f", 0.3209, 0, 0.5], ["Sr", "6g", 0.0367, 0.7003, 0.7469], ["Rh", "2c", 0, 0, 0.3333], ["Rh", "2d", "1/3", "2/3", 0.5703], ["Rh", "2d", "1/3", "2/3", 0.9037], ["Zr", "1a", 0, 0, 0], ["Zr", "2d", "1/3", "2/3", 0.24], ["O", "3f", 0.8431, 0, 0.5], ["O", "6g", 0.0032, 0.1656, 0.1736], ["O", "6g", 0.1611, 0.5155, 0.7369], ["O", "6g", 0.1782, 0.684, 0.0632], ["O", "6g", 0.1867, 0.6935, 0.4114]], "relaxed_in": "r²SCAN", "starting_structure": "a guess, made by putting other elements into another crystal's structure, and relaxing or resizing it with learned potentials"}, "values": {"gap_slope_with_pressure_meV_per_GPa": 10.2, "gap_slope_with_log_volume_eV": -1.12, "least_direct_gap_slope_with_log_volume_eV": -0.96, "hydrostatic_bulk_modulus_GPa": 110}, "ground_state": {"method": "r²SCAN", "program": "dft", "energy_above_hull_meV_per_atom": 0, "band_gap_eV": 2.39, "magnetic_order": "none"}, "notes_on_the_results": {"notes": ["With 2% less and more volume (steps of 0.02 in ln V), and the shape and atoms relaxed, the pressure changes by +2.31 and −2.09 GPa, which is a bulk modulus of 110 GPa. Each 1% of volume changes a by 0.39% and c by 0.22%.", "The r²SCAN gap changes by +23 meV when squeezed and by −22 meV when stretched, so dE/d ln V is −1.12 eV and dE/dP is 10.2 meV per GPa.", "The least direct gap changes by +20 meV when squeezed and by −18 meV when stretched, so its dE/d ln V is −0.96 eV and its dE/dP is 8.7 meV per GPa.", "A slope of under 1 eV in the volume is within the method's error, so even its sign is unsure."]}, "run_times": {"this_property": ["r²SCAN relaxation in a fixed cell, 5 runs (48 atoms, 80 k-points): from 71 s (4 steps) to 1.9 min (5 steps) on 16 vCPUs (Intel Xeon), summing to 7.6 min.", "r²SCAN single point with band energies, 3 runs (48 atoms, 18 k-points, bands at 22 k-points): 34 to 53 s each on 16 vCPUs (Intel Xeon), summing to 2.0 min.", "Together these used 2.6 vCPU-hours."]}}